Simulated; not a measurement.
{"material": "amorphous SiO₂/largely crystalline HfO₂ with an oxide layer of 50% Al and 50% Ti, at 3.6×10¹⁴ cations/cm²", "family": "thinner and thicker dipole layers between amorphous silica and largely crystalline hafnia", "design": {"dopant": "Al", "codopant": "Ti", "share": 50, "cations": 4}, "added_cations_1e14_per_cm2": {"Al": 1.81, "Ti": 1.81}, "method": "Learned potentials made this structure. NEP89 quenched the two films, and PET-MAD relaxed them, and then, with every mass set to 25 u, melted the middle of the stack at 5000 K, held it at 3200 K for 4.5 ps, cooled it to 1400 K in 9 ps and then to 100 K, and relaxed it. r²SCAN at 500 eV (PAW, Γ point, dipole correction) then relaxed it for up to 12 steps, towards 0.12 eV/Å. Atoms tagged 0 stayed where the potentials put them, and those tagged 2 moved as one body. The undoped stacks' and crystalline oxides' values were calculated beforehand in the DFT code, with the same PAW files. A threshold shift is the vacuum step of a blank, which is the same stack with a layer of HfO₂, less this stack's. The blank's layer has as many cations as this one. What HSE06 adds to the blank is taken from a blank with eight. No cell was tested for whether bonds still join the silica to the hafnia.", "check_against_measurements": "At this dose the method failed its check. With La, Al and Y, mean shifts from the blank were 0.165 V off, where predicting no shift gives 0.166, though the three came out in the measured order. From the stack with no layer, which wasn't the check's zero, they were 0.05 V off. The measured values were interpolated or scaled from other doses, and the other elements and quantities are unchecked at this one. Measured with Al alone, in other stacks: +40 mV for each 10¹⁴/cm² (Suarez-Segovia et al., IEEE Electron Device Letters), and +0.12 V for 0.56 nm of its oxide (Zheng et al., IEEE Transactions on Electron Devices, 2022). Measured with Ti alone, in other stacks: about +0.25 V for 1 nm of its oxide (Maeng et al., Applied Physics Letters 96, 082905, 2010).", "limits": "There is no silicon channel, gate metal or fixed charge, and the layer was put at the interface by hand. The potentials have no explicit long-range electrostatics. PET-MAD's energies favour large dipoles more than r²SCAN's do, so it probably exaggerates differences between layers. The slab's free faces can set its gap. The melt's height is fixed by an assumed volume for each oxide, which the added thickness mostly repeats.", "note": "This is one small glass. Its step scatters from glass to glass by 0.6 to 1.2 V, depending on the layer, so only the mean of many is a prediction. A state's shares are as the DFT code divides it among the atoms, and another division would give other shares.", "zero_of_the_shifts": "The blank only adds HfO₂ to HfO₂, which should shift nothing, yet its vacuum step lies 0.21 ± 0.05 V from that of the stack with no layer, for an unknown cause. So the zero of these shifts is unsure by about that much, and those from the blank were mostly more negative than the measured ones.", "threshold_shift_of_all_cells_V": {"mean": 0.027, "standard_error": 0.071, "cells": 127, "mean_from_the_stack_with_no_layer": 0.244}, "r2SCAN": {"vacuum_step_hafnia_less_silica_eV": -2.887, "slab_gap_eV": 3.583, "highest_filled_state_shares": {"O": 0.95, "Si": 0.03, "Hf": 0.01, "Ti": 0.01, "Al": 0.0}, "lowest_empty_state_shares": {"O": 0.38, "Si": 0.0, "Hf": 0.59, "Ti": 0.03, "Al": 0.0}, "threshold_shift_V": 1.355, "largest_force_left_eV_per_angstrom": 0.096, "dopants": {"Al": {"effective_coordination_number": 4.12, "oxygen_bond_angstrom": 1.801, "share_of_its_oxygens_on_Si": 0.38, "share_of_its_oxygens_on_Hf": 0.5}, "Ti": {"effective_coordination_number": 3.66, "oxygen_bond_angstrom": 1.829, "share_of_its_oxygens_on_Si": 0.43, "share_of_its_oxygens_on_Hf": 0.43}}, "Si_O_Si_bridges": 41, "oxygens_on_one_Si": 14, "O_O_bonds": 0}, "structure_from_the_learned_potentials": {"cell_angstrom": [10.5, 10.5, 28.0], "elements": "O O O O O O Si O Si Si Si O O O O O Si Si Si O O O O O O Si Si Si O O O Si O O O O Si O O O O Si O O O O Si Si O O Si Si O O Si O O O O O Si Si Si Si O O O Si O O O Si O O Hf O O Hf Hf Hf O O O Hf O O O O Hf O O O Hf O O Hf O O O O Hf O Hf O O Hf O O O O O O Hf Hf Hf O Hf Hf O O O Hf Hf O Hf O O O Hf O Hf O O O O O O O O Hf Hf O O Hf O O O Ti O O Al O O Al Ti", "tags": "01000110010010111010110110011101111010000110111101110000110000011010101022221112112112212212212122211122122221112211111112221112121121212122221111111111111", "positions_angstrom": [[2.609, 7.785, 8.403], [6.492, 5.882, 11.669], [5.663, 5.964, 8.62], [4.306, 8.141, 6.454], [8.296, 1.01, 6.291], [5.273, 1.887, 13.04], [9.347, 0.883, 12.464], [8.242, 5.737, 7.615], [5.286, 4.387, 8.553], [8.942, 3.682, 11.576], [10.488, 8.053, 6.568], [6.395, 3.799, 7.544], [2.927, 2.425, 11.983], [2.153, 3.563, 5.834], [5.466, 3.771, 9.984], [10.012, 10.416, 13.54], [2.882, 4.019, 11.632], [8.825, 5.439, 6.128], [1.262, 8.037, 9.267], [3.838, 4.085, 7.891], [4.802, 1.082, 10.497], [4.426, 4.47, 12.048], [0.274, 1.742, 6.124], [7.308, 3.457, 11.579], [6.719, 0.98, 15.158], [6.728, 1.001, 6.621], [0.624, 3.317, 6.369], [2.532, 8.397, 15.526], [7.937, 6.84, 9.82], [1.249, 1.732, 9.607], [6.477, 1.127, 8.249], [5.703, 0.239, 9.428], [1.958, 5.137, 12.383], [6.666, 9.775, 10.354], [6.338, 3.526, 14.975], [6.797, 8.0, 7.638], [0.854, 3.306, 9.489], [1.538, 8.068, 6.05], [9.853, 0.628, 8.319], [2.889, 5.972, 6.379], [6.051, 10.086, 6.197], [1.628, 6.717, 12.01], [1.164, 9.596, 9.731], [4.785, 4.361, 5.474], [3.544, 10.406, 12.51], [2.142, 4.064, 10.149], [4.124, 1.302, 12.009], [0.272, 0.447, 9.655], [9.567, 6.902, 5.83], [9.906, 3.527, 10.254], [5.623, 2.071, 14.629], [8.0, 6.461, 11.392], [9.976, 4.324, 5.799], [4.895, 9.647, 8.519], [7.15, 6.618, 8.432], [6.222, 2.207, 5.637], [0.394, 7.201, 12.914], [1.159, 6.956, 10.451], [7.487, 4.775, 5.365], [0.604, 3.731, 7.923], [3.409, 4.463, 6.357], [5.507, 8.925, 7.2], [6.265, 3.812, 5.924], [5.934, 4.37, 11.421], [3.924, 8.313, 14.704], [0.049, 7.833, 8.22], [9.472, 2.522, 12.612], [2.859, 7.511, 6.819], [9.044, 5.3, 11.865], [9.984, 9.557, 6.219], [9.822, 0.494, 10.952], [9.77, 0.587, 6.712], [8.847, 3.642, 20.621], [1.854, 8.893, 20.628], [7.098, 10.306, 21.106], [3.598, 1.247, 22.635], [0.253, 2.525, 18.592], [3.42, 0.921, 17.063], [10.376, 0.914, 17.464], [5.349, 2.394, 22.209], [5.983, 9.148, 16.669], [9.874, 7.161, 15.691], [3.603, 8.938, 22.586], [9.958, 8.422, 14.106], [8.315, 7.887, 12.127], [1.85, 6.171, 20.818], [7.1, 6.497, 22.63], [7.754, 0.465, 12.489], [7.099, 5.056, 21.105], [1.85, 3.643, 20.624], [10.468, 4.971, 18.986], [5.352, 3.64, 20.622], [3.599, 10.306, 21.109], [8.834, 4.868, 16.838], [8.849, 8.891, 20.624], [6.704, 5.025, 16.238], [0.101, 6.497, 22.632], [5.348, 0.919, 20.82], [7.1, 1.248, 22.631], [4.248, 1.691, 15.451], [0.167, 6.013, 17.034], [1.775, 4.67, 17.229], [8.848, 2.394, 22.206], [3.601, 3.689, 22.58], [3.584, 4.755, 19.086], [1.852, 7.642, 22.21], [1.85, 0.921, 20.82], [0.099, 1.249, 22.633], [3.601, 6.495, 22.631], [2.821, 9.413, 16.778], [5.688, 8.727, 13.005], [3.129, 2.416, 18.396], [0.099, 10.308, 21.109], [3.6, 5.056, 21.104], [7.11, 0.422, 16.976], [5.474, 6.573, 17.173], [5.069, 3.213, 18.586], [3.591, 5.793, 17.383], [7.834, 8.818, 14.533], [5.544, 1.445, 17.816], [1.518, 1.17, 16.526], [5.35, 7.643, 22.206], [1.85, 2.394, 22.208], [0.099, 8.939, 22.584], [8.968, 8.637, 18.551], [3.443, 10.194, 18.986], [8.526, 1.929, 17.448], [8.849, 0.918, 20.818], [2.131, 8.689, 18.587], [5.348, 8.891, 20.621], [5.745, 8.182, 18.452], [7.527, 7.313, 18.556], [5.35, 6.168, 20.816], [8.978, 9.895, 16.971], [7.097, 8.94, 22.581], [1.286, 8.943, 14.754], [7.1, 3.69, 22.582], [6.95, 4.198, 18.651], [0.096, 3.69, 22.579], [0.099, 5.058, 21.105], [8.85, 7.643, 22.209], [8.85, 6.17, 20.818], [0.235, 10.093, 18.948], [8.936, 3.656, 18.472], [3.667, 7.439, 18.696], [6.633, 6.449, 14.888], [0.268, 7.593, 18.32], [7.148, 9.369, 12.04], [7.153, 9.887, 18.943], [4.835, 4.235, 16.887], [1.748, 3.561, 18.706], [2.197, 7.008, 16.38], [2.97, 7.575, 12.196], [3.886, 8.785, 12.949], [6.257, 8.212, 14.867]]}, "structure_after_r2SCAN": {"cell_angstrom": [10.5, 10.5, 28.0], "elements": "O O O O O O Si O Si Si Si O O O O O Si Si Si O O O O O O Si Si Si O O O Si O O O O Si O O O O Si O O O O Si Si O O Si Si O O Si O O O O O Si Si Si Si O O O Si O O O Si O O Hf O O Hf Hf Hf O O O Hf O O O O Hf O O O Hf O O Hf O O O O Hf O Hf O O Hf O O O O O O Hf Hf Hf O Hf Hf O O O Hf Hf O Hf O O O Hf O Hf O O O O O O O O Hf Hf O O Hf O O O Ti O O Al O O Al Ti", "tags": "01000110010010111010110110011101111010000110111101110000110000011010101022221112112112212212212122211122122221112211111112221112121121212122221111111111111", "positions_angstrom": [[2.609, 7.785, 8.403], [6.5, 5.965, 11.682], [5.663, 5.964, 8.62], [4.306, 8.141, 6.454], [8.296, 1.01, 6.291], [5.28, 2.068, 12.91], [9.317, 1.013, 12.414], [8.242, 5.737, 7.615], [5.286, 4.387, 8.553], [8.956, 3.793, 11.56], [10.488, 8.053, 6.568], [6.395, 3.799, 7.544], [2.917, 2.534, 11.944], [2.153, 3.563, 5.834], [5.462, 3.798, 10.0], [9.953, 10.559, 13.515], [2.879, 4.127, 11.601], [8.825, 5.439, 6.128], [1.26, 8.074, 9.255], [3.838, 4.085, 7.891], [4.765, 1.126, 10.439], [4.414, 4.599, 12.016], [0.274, 1.742, 6.124], [7.329, 3.565, 11.557], [6.689, 1.215, 15.028], [6.728, 1.001, 6.621], [0.624, 3.317, 6.369], [2.484, 8.643, 15.421], [7.938, 6.881, 9.818], [1.24, 1.787, 9.632], [6.477, 1.127, 8.249], [5.682, 0.26, 9.407], [1.954, 5.229, 12.376], [6.649, 9.82, 10.356], [6.334, 3.756, 14.821], [6.797, 8.0, 7.638], [0.855, 3.362, 9.488], [1.538, 8.068, 6.05], [9.853, 0.628, 8.319], [2.889, 5.972, 6.379], [6.051, 10.086, 6.197], [1.614, 6.802, 12.003], [1.166, 9.636, 9.716], [4.785, 4.361, 5.474], [3.553, 10.537, 12.511], [2.132, 4.159, 10.126], [4.11, 1.415, 11.941], [0.276, 0.491, 9.647], [9.567, 6.902, 5.83], [9.913, 3.625, 10.244], [5.606, 2.307, 14.492], [8.008, 6.542, 11.393], [9.976, 4.324, 5.799], [4.895, 9.647, 8.519], [7.15, 6.618, 8.432], [6.222, 2.207, 5.637], [0.413, 7.272, 12.967], [1.108, 7.026, 10.465], [7.487, 4.775, 5.365], [0.604, 3.731, 7.923], [3.409, 4.463, 6.357], [5.507, 8.925, 7.2], [6.265, 3.812, 5.924], [5.936, 4.455, 11.412], [3.873, 8.449, 14.628], [0.049, 7.833, 8.22], [9.485, 2.637, 12.598], [2.859, 7.511, 6.819], [9.062, 5.401, 11.888], [9.984, 9.557, 6.219], [9.805, 0.556, 10.932], [9.77, 0.587, 6.712], [8.83, 3.895, 20.465], [1.837, 9.146, 20.472], [7.08, 10.559, 20.95], [3.58, 1.5, 22.479], [0.226, 2.758, 18.445], [3.389, 1.19, 16.917], [10.346, 1.171, 17.291], [5.332, 2.647, 22.053], [5.926, 9.425, 16.544], [9.775, 7.498, 15.725], [3.586, 9.191, 22.43], [9.919, 8.582, 14.022], [8.336, 7.979, 12.122], [1.833, 6.424, 20.662], [7.083, 6.75, 22.474], [7.72, 0.621, 12.423], [7.082, 5.309, 20.949], [1.833, 3.896, 20.468], [10.462, 5.198, 18.842], [5.335, 3.893, 20.466], [3.581, 10.559, 20.953], [8.833, 5.1, 16.702], [8.832, 9.144, 20.468], [6.71, 5.254, 16.081], [0.084, 6.75, 22.476], [5.331, 1.172, 20.664], [7.082, 1.501, 22.475], [4.225, 1.973, 15.317], [0.156, 6.263, 16.942], [1.773, 4.922, 17.101], [8.831, 2.647, 22.05], [3.583, 3.942, 22.424], [3.602, 5.032, 18.934], [1.834, 7.895, 22.054], [1.832, 1.174, 20.664], [0.082, 1.502, 22.477], [3.584, 6.748, 22.475], [2.81, 9.68, 16.641], [5.668, 8.84, 12.952], [3.108, 2.687, 18.249], [0.082, 10.56, 20.953], [3.582, 5.309, 20.948], [7.08, 0.679, 16.838], [5.458, 6.864, 16.985], [5.05, 3.482, 18.428], [3.585, 6.057, 17.236], [7.771, 9.05, 14.435], [5.52, 1.707, 17.676], [1.495, 1.431, 16.377], [5.333, 7.896, 22.05], [1.832, 2.646, 22.052], [0.081, 9.192, 22.428], [8.961, 8.883, 18.379], [3.421, 10.446, 18.843], [8.49, 2.185, 17.302], [8.832, 1.171, 20.662], [2.112, 8.925, 18.431], [5.33, 9.144, 20.465], [5.724, 8.444, 18.306], [7.504, 7.574, 18.418], [5.333, 6.421, 20.66], [8.946, 10.154, 16.822], [7.08, 9.192, 22.425], [1.236, 9.171, 14.654], [7.082, 3.943, 22.426], [6.935, 4.459, 18.516], [0.079, 3.943, 22.423], [0.082, 5.311, 20.95], [8.833, 7.896, 22.053], [8.833, 6.423, 20.662], [0.2, 10.354, 18.789], [8.908, 3.894, 18.317], [3.657, 7.694, 18.563], [6.692, 6.646, 14.742], [0.246, 7.818, 18.277], [7.166, 9.485, 12.03], [7.128, 10.14, 18.799], [4.832, 4.507, 16.736], [1.709, 3.8, 18.55], [2.117, 7.3, 16.34], [2.95, 7.68, 12.141], [3.872, 8.897, 12.872], [6.222, 8.397, 14.794]]}, "run_times": ["melt and quench of 2 cells with the learned potential PET-MAD, 64 runs (155 atoms): 1,878 to 4,129 s each on 4 vCPUs (AMD EPYC, Intel Xeon).", "r²SCAN relaxation, 128 runs (155 atoms): 105 to 705 s each on 16 vCPUs (AMD EPYC, Intel Xeon).", "HSE06 single point, 4 runs (155 atoms): 358 to 824 s each on 16 vCPUs (AMD EPYC, Intel Xeon)."]}